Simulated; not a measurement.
{"formula": "Sr4SbAsBr2", "space_group": "P2/m", "property": "electric field gradients and quadrupole couplings", "method": {"name": "r²SCAN+rVV10", "program": "dft", "known_error": "In our tests on 74 crystals, 83 quadrupole couplings of various elements lay typically 10% from the measured ones, and within 25% four times in five, though small ones can be far off."}, "notes": ["The gradients are for atoms at rest. Vzz is the tensor's principal value of largest size. A coupling is the size of eQVzz/h, for the isotope's tabulated quadrupole moment Q (Stone, IAEA, INDC(NDS)-0833, 2021). A site's number counts its element's sites in the structure's order.", "Spin–orbit coupling is left out, which can move the gradients at and beside Sb. In our tests it moved some heavy elements' by next to nothing, and Bi's in Bi₂Se₃ by over half.", "The remaining notes are on the crystal's structure and ground state.", "The gap in r²SCAN+rVV10 is typically 20 to 30% too narrow, by our tests."], "structure": {"cell": {"a": 7.806, "b": 4.648, "c": 8.074, "beta": 110.2}, "sites": [["Sr", "2m", 0.2196, 0, 0.7311], ["Sr", "2n", 0.2234, 0.5, 0.2518], ["Sb", "1a", 0, 0, 0], ["As", "1f", 0, 0.5, 0.5], ["Br", "1e", 0.5, 0.5, 0], ["Br", "1g", 0.5, 0, 0.5]], "relaxed_in": "r²SCAN+rVV10", "starting_structure": "a calculated one from the Alexandria database"}, "values": {"sites": {"Sr1": {"Vzz_1e21_V_per_m2": 3.77, "asymmetry": 0.1, "isotope": "87Sr", "quadrupole_coupling_size_MHz": 27.8, "highest_NQR_line_MHz": 4.63}, "Sr2": {"Vzz_1e21_V_per_m2": 3.89, "asymmetry": 0.07, "isotope": "87Sr", "quadrupole_coupling_size_MHz": 28.7, "highest_NQR_line_MHz": 4.78}, "Sb": {"Vzz_1e21_V_per_m2": 6.45, "asymmetry": 0.45, "isotope": "121Sb", "quadrupole_coupling_size_MHz": 84.7, "highest_NQR_line_MHz": 24.5}, "As": {"Vzz_1e21_V_per_m2": 4.69, "asymmetry": 0.4, "isotope": "75As", "quadrupole_coupling_size_MHz": 35.3, "highest_NQR_line_MHz": 18.1}, "Br1": {"Vzz_1e21_V_per_m2": -5.93, "asymmetry": 0.41, "Vzz_axis": "at 56° to its shortest bond (to Sr)", "isotope": "79Br", "quadrupole_coupling_size_MHz": 44.3, "highest_NQR_line_MHz": 22.7}, "Br2": {"Vzz_1e21_V_per_m2": -4.46, "asymmetry": 0.46, "Vzz_axis": "at 48° to its shortest bond (to Sr)", "isotope": "79Br", "quadrupole_coupling_size_MHz": 33.3, "highest_NQR_line_MHz": 17.2}}}, "ground_state": {"method": "r²SCAN+rVV10", "program": "dft", "energy_above_hull_meV_per_atom": 35, "magnetic_order": "none"}, "notes_on_the_results": {"notes": ["By Löwdin's projections, Br1's p orbital along the axis of Vzz holds 1.82 electrons, and the two across it 1.80 each on average; Br2's p orbital along the axis of Vzz holds 1.80 electrons, and the two across it 1.80 each on average. These counts move charge from anions to cations, so they compare only between sites with like neighbours, and to about 0.03 electron. In our tests an imbalance of under 0.2 electron followed the gradient poorly."]}, "run_times": {"this_property": ["r²SCAN+rVV10 single point with electric field gradients (8 atoms, 128 k-points): 38 s on 4 vCPUs (Intel Xeon).", "r²SCAN+rVV10 single point (8 atoms, 128 k-points): 48 s on 4 vCPUs (Intel Xeon).", "Together these used 5.7 vCPU-minutes."]}}